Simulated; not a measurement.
{"formula": "Cu2CdGeTe2Se2", "space_group": "Fmm2", "property": "point defect", "of": {"defect": "Mg on Cu's site"}, "method": {"name": "HSE06 supercell at one k-point, with the atoms held where r²SCAN+rVV10 left them after a search in PBEsol, and corrected for its size", "program": "VASP 6.6.1, with our DFT code for the band gap and the permittivities, and pydefect 0.10.1 for the correction", "known_error": "Twenty donors' levels were 0.13 eV from measured ones on average, but the eight deeper than 0.1 eV were 0.3 off and the worst 1.2; those tests had no host whose gap r²SCAN closes."}, "notes": ["A shallow level's depth isn't the hybrid's own, since the model takes its mass and permittivity from the study in r²SCAN.", "The remaining notes are on the crystal's structure and ground state.", "r²SCAN+rVV10 puts Cu's and Ag's filled d levels too high, so such a compound's gap is typically 0.6 to 1.1 eV too narrow, and can close."], "caution": "Some of these results are doubtful; see the notes after them.", "structure": {"cell": {"a": 8.407, "b": 8.452, "c": 11.439}, "sites": [["Cu", "8b", 0.25, 0.25, 0], ["Cd", "4a", 0, 0, 0.2255], ["Ge", "4a", 0, 0, 0.732], ["Te", "8c", 0, 0.2381, 0.8752], ["Se", "8d", 0.2285, 0, 0.6016]], "relaxed_in": "r²SCAN+rVV10", "starting_structure": "a calculated one from the Open Quantum Materials Database"}, "values": {"host_band_gap_eV": 0.61, "stable_charges": [1, 0], "transition_levels": [{"charges": "+1/0", "above_valence_band_eV": 0.59, "below_conduction_band_eV": 0.02, "kind": "shallow donor"}]}, "ground_state": {"method": "r²SCAN+rVV10", "program": "our DFT code", "energy_above_hull_meV_per_atom": 30, "magnetic_order": "none"}, "notes_on_the_results": {"notes": ["Charges from +1 to −1 were calculated, in a supercell of 48 atoms whose images lie 11.0 Å apart. There, at one mean-value k-point, away from Γ, VASP relaxed ten defect structures with PBEsol, and then, with r²SCAN+rVV10, the best at each charge that the defect held. A relaxation stops, often at its first step in the second functional, once it is predicted to gain under 4 meV more in the first or 8 meV in the second, and that gain is counted. One that runs out of steps may have up to 50 meV left. The size correction (after Kumagai and Oba) uses a static permittivity of 12.8 to 13.6 by axis, from our DFT code's perturbation theory with r²SCAN. That functional gives this crystal a direct gap of only 0.06 eV, so the permittivity is a rough one, from a coarse k-mesh that avoids the points of high symmetry.", "VASP then ran HSE06 on two of the defect's structures and on the perfect cell, with the atoms held. Those are the states that were stable in r²SCAN or might become so, and the hybrid hasn't tested any other charge. The valence-band top is the perfect cell's highest level, moved by r²SCAN's step from its k-point to the true top, and the gap of 0.6 eV is HSE06's by our DFT code. Spin–orbit coupling is left out, and may narrow that gap by up to a few tenths of an eV.", "As the Fermi level rises through the gap, the defect's charge goes from +1 to 0. (+1/0) is shallow: no deeper state of its electron was found, and a hydrogen-like model with a calculated band mass of 0.22 free-electron masses binds it by roughly 0.017 eV. No negative state was found to be stable in the gap.", "Counting from the valence-band top, the study from r²SCAN+rVV10's energies, in the same gap, has (+1/0) shallow, about 0.017 eV from the conduction-band bottom by a hydrogen-like model.", "At a charge of +1, it has 2 Se at 2.56 Å and 2 Te at 2.72 Å, where Cu had 2 Se at 2.42 Å and 2 Te at 2.54 Å.", "In HSE06 some of the charge is in a band at a charge of 0, so that state is left out.", "At a charge of −1 the extra electrons spread widely from each of the search's usual starting structures that settled in PBEsol, whose conduction band lies too low. So four distorted starting structures were relaxed again at a k-point where that band lies 0.27 eV higher. None gave a settled structure with those electrons localised in the gap. A DX centre isn't ruled out.", "These further numbers aren't settled. A state at a charge of 0 isn't counted, since some of the charge is in a band. If it is counted, then by HSE06's own states, at +1 and 0, (+1/0) lies 0.60 eV inside the conduction band. The energy of so spread an electron depends on the cell. At its one k-point, the perfect crystal's lowest empty level lies 0.79 eV above the conduction-band bottom, and the electron gains up to 0.11 eV by exchange with itself.", "With so narrow a gap in r²SCAN the bands are far from parabolic, so the band mass is rough, and so is a shallow level's depth. Only the nearest neighbours are listed, so longer bonds may be left out.", "In r²SCAN+rVV10 the crystal's bands meet or nearly do, so its step to the valence-band top is rough."]}, "run_times": {"this_property": ["Our DFT code, r²SCAN single point, 2 runs (8 atoms): 12 s (4×4×4 k-mesh) and 37 s (432 k-points) on 4 vCPUs (AMD EPYC).", "Our DFT code, r²SCAN single point with band energies (8 atoms, 245 k-points, bands at 183 k-points): 16 s on 16 vCPUs (AMD EPYC).", "Our DFT code, r²SCAN single point with band energies, 3 runs (8 atoms): from 17 s (5×5×5 k-mesh, bands at 4 k-points) to 25 s (245 k-points, bands at 4 k-points) on 4 vCPUs (AMD EPYC), summing to 64 s.", "Our DFT code, HSE06 single point with band energies, 2 runs (8 atoms, 75 k-points): 90 s (bands at 4 k-points) and 1.7 min (bands at 3 k-points) on 16 vCPUs (AMD EPYC).", "Our DFT code, HSE06 single point (8 atoms, 75 k-points): 66 s on 16 vCPUs (AMD EPYC).", "Our DFT code, r²SCAN DFPT permittivity and Born charges with their ground state (8 atoms, 45 k-points): 14 min on 4 vCPUs (AMD EPYC).", "Our DFT code, r²SCAN DFPT Γ-point phonons with their ground state (8 atoms, 45 k-points): 14 min on 16 vCPUs (AMD EPYC).", "pydefect, finite-size charge corrections, 10 runs: 2 s each on 4 vCPUs, summing to 20 s.", "Its runs, timed or not, include those on the perfect crystal, and the semilocal search for the defect's structures."]}}